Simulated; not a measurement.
{"formula": "FeIr2Cu", "space_group": "C2/m", "property": "altermagnetism and spin splitting", "method": {"name": "r²SCAN", "program": "dft", "known_error": "Its classing of a given order agreed with a second analysis for all 137 antiferromagnets in our tests, so it is as sure as the calculated order and structure."}, "notes": ["In the calculated order, spins are parallel out to 4.48 Å, and opposed in all of the Fe–Fe pairs at 4.68 Å and in 2/3 at 5.40 Å. The real crystal's pattern can be another.", "The values leave out spin–orbit coupling.", "The remaining notes are on the crystal's structure and ground state.", "r²SCAN puts the magnetic metals Cr, Fe and Co too low in energy beside many of their compounds, so one that has been made can seem unstable, most of all where that element is among its competing phases.", "r²SCAN can give a metal moments that are too large, or that the real one lacks, and can choose the wrong order."], "structure": {"cell": {"a": 8.552, "b": 2.703, "c": 4.676, "beta": 100.63}, "sites": [["Fe", "2a", 0, 0, 0], ["Ir", "4i", 0.2532, 0, 0.7494], ["Cu", "2d", 0, 0.5, 0.5]], "relaxed_in": "r²SCAN", "starting_structure": "a calculated one from the Alexandria database"}, "values": {"is_altermagnet": false, "largest_spin_moment_within_a_sphere_μB": 3.23}, "ground_state": {"method": "r²SCAN", "program": "dft", "energy_above_hull_meV_per_atom": 73, "magnetic_order": "antiferromagnetic"}, "notes_on_the_results": {"notes": ["It isn't an altermagnet, since a translation takes one spin's atoms to the other's, which makes the two spins' bands the same at every k-point. None of the orders that were searched is one."]}}